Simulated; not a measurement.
{"formula": "C20H14MnO10", "space_group": "P-1", "property": "Bader charges", "method": {"name": "r²SCAN+rVV10, with Bader's analysis of the density", "program": "our DFT code", "known_error": "In our tests on over 100 crystals, our DFT code's and VASP's mean charges of an element differed by 0.01 e in the median, and by about 0.3 e at most, in perchlorates, where our DFT code's match a calculation with all the electrons."}, "notes": ["Sites are numbered by element in the order of the structure's list, and are given only where an element's atoms differ by 0.05 e or more.", "A Bader charge is not an oxidation state: in a salt it's usually smaller, and in an alloy it also counts how the atoms share the space.", "Our own script averages the atoms' charges, and gives any maximum of the density on a bond between two like atoms of a non-metal or metalloid to those atoms.", "The remaining notes are on the crystal's structure and ground state.", "Without a U, the gap in r²SCAN+rVV10 of a compound with moments on an open d shell can be several times too narrow.", "r²SCAN+rVV10 can choose the wrong magnetic order, or give one to a crystal that really has none."], "caution": "The crystal's structure or ground state is in some doubt; see the notes after the results.", "values": {"mean_charges_e": {"Mn": 1.61, "H": 0.26, "C": 0.37, "O": -1.25}, "charges_of_unlike_sites_e": {"H1": 0.64, "H2": 0.64, "H3": 0.08, "H4": 0.09, "H5": 0.09, "H6": 0.13, "H7": 0.14, "C1": 1.5, "C2": -0.04, "C3": -0.04, "C4": 0.02, "C5": 0.45, "C6": -0.02, "C7": 0.04, "C8": 0.01, "C9": 1.78, "C10": -0.04, "O1": -1.28, "O2": -1.25, "O3": -1.17, "O4": -1.28, "O5": -1.29}, "mean_basin_volumes_Å3": {"Mn": 9.9, "H": 4.8, "C": 9.1, "O": 16.1}}, "structure": {"cell": {"a": 6.58, "b": 6.721, "c": 10.326, "alpha": 94.7, "beta": 90.73, "gamma": 112.52}, "sites": [["Mn", "1a", 0, 0, 0], ["H", "2i", 0.1253, 0.6791, 0.9226], ["H", "2i", 0.1321, 0.4198, 0.0755], ["H", "2i", 0.0893, 0.6876, 0.4589], ["H", "2i", 0.1655, 0.6853, 0.6962], ["H", "2i", 0.1567, 0.1937, 0.3752], ["H", "2i", 0.2233, 0.7068, 0.233], ["H", "2i", 0.4573, 0.2514, 0.2225], ["C", "2i", 0.2274, 0.1916, 0.756], ["C", "2i", 0.2519, 0.7105, 0.4969], ["C", "2i", 0.2951, 0.71, 0.628], ["C", "2i", 0.3222, 0.2228, 0.4105], ["C", "2i", 0.3684, 0.2246, 0.5421], ["C", "2i", 0.3863, 0.7339, 0.2727], ["C", "2i", 0.4201, 0.7414, 0.409], ["C", "2i", 0.4459, 0.2379, 0.8092], ["C", "2i", 0.4898, 0.2481, 0.953], ["C", "2i", 0.4918, 0.2561, 0.326], ["O", "2i", 0.007, 0.2975, 0.1055], ["O", "2i", 0.0585, 0.1542, 0.8161], ["O", "2i", 0.2, 0.1904, 0.6243], ["O", "2i", 0.3232, 0.6242, 0.0015], ["O", "2i", 0.3422, 0.1273, 0.02]], "relaxed_in": "r²SCAN+rVV10", "starting_structure": "a measured one from the Crystallography Open Database"}, "ground_state": {"method": "r²SCAN+rVV10", "program": "our DFT code", "energy_above_hull_meV_per_atom": 192, "magnetic_order": "ferromagnetic", "kind_of_order_is_decided_in_this_method": false}, "notes_on_the_results": {"notes": ["The remaining notes are on the crystal's structure and ground state.", "Its volume ends 6% smaller than in the measured structure from which it began. The calculation leaves out thermal and zero-point expansion.", "The magnetic order is undecided, since the lowest states are too close to rank with confidence.", "The gap depends on the order: in r²SCAN+rVV10 and on the same k-points, another state, with opposed spins and no net moment, has a gap that is 0.06 eV wider."]}, "run_times": {"this_property": ["Our DFT code, r²SCAN+rVV10 single point with Bader charges (45 atoms, 120 k-points, spin-polarised): 2.1 min on 16 vCPUs (Intel Xeon)."]}}